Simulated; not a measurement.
{"material": "amorphous SiO₂/largely crystalline HfO₂ with an oxide layer of Ho", "family": "dipole layers between amorphous silica and largely crystalline hafnia", "design": {"dopant": "Ho", "codopant": null, "share": 50}, "added_cations_1e14_per_cm2": {"Ho": 7.26}, "method": "Learned potentials made this structure. NEP89 quenched the two films, and PET-MAD relaxed them, and then, with every mass set to 25 u, melted the middle of the stack at 5000 K, held it at 3200 K for 4.5 ps, cooled it to 1400 K in 9 ps and then to 100 K, and relaxed it. r²SCAN in our DFT code at 500 eV (PAW, Γ point, dipole correction) then relaxed it for up to 12 steps, towards 0.12 eV/Å. Atoms tagged 0 stayed where the potentials put them, and those tagged 2 moved as one body. The undoped stacks' and crystalline oxides' values were calculated beforehand in our DFT code, with the same PAW files. A threshold shift is the vacuum step of a blank, which is the same stack with a layer of HfO₂, less this stack's. The learned potential is poor for open 4f shells, so it melted Y in place of Ho, and only the DFT relaxation tells the two apart. There Ho is trivalent, with its 4f electrons held in the core, so their levels are left out of the gap.", "check_against_measurements": "This method missed its check: for six elements, differences between mean shifts were 0.32 V off, where 0.25 was allowed and predicting no change gives 0.44. That supports a large change's direction, and not its size. The other quantities are unchecked. No measured shift was compared for Ho.", "limits": "There is no silicon channel, gate metal or fixed charge, and the layer was put at the interface by hand. The potentials have no explicit long-range electrostatics. PET-MAD's energies favour large dipoles more than r²SCAN's do, so it probably exaggerates differences between layers. The slab's free faces can set its gap. The melt's height is fixed by an assumed volume for each oxide, which the added thickness mostly repeats.", "note": "This is one small glass. Its step scatters from glass to glass by 0.6 to 1.2 V, depending on the layer, so only the mean of many is a prediction. A state's shares are as our DFT code divides it among the atoms, and another division would give other shares.", "caution": "Some of these results are doubtful; see the notes after them.", "zero_of_the_shifts": "The blank only adds HfO₂ to HfO₂, which should shift nothing, yet its vacuum step lies 0.26 ± 0.05 V from that of the stack with no layer, for an unknown cause. So the zero of these shifts is unsure by about that much, and those from the blank were mostly more negative than the measured ones.", "threshold_shift_of_all_cells_V": {"mean": -0.288, "standard_error": 0.065, "cells": 128, "mean_from_the_stack_with_no_layer": -0.023}, "r2SCAN": {"vacuum_step_hafnia_less_silica_eV": -1.827, "slab_gap_eV": 4.104, "highest_filled_state_shares": {"Si": 0.02, "O": 0.96, "Hf": 0.01, "Ho": 0.02}, "lowest_empty_state_shares": {"Si": 0.0, "O": 0.39, "Hf": 0.6, "Ho": 0.0}, "threshold_shift_V": 0.211, "largest_force_left_eV_per_angstrom": 0.249, "dopants": {"Ho": {"effective_coordination_number": 4.91, "oxygen_bond_angstrom": 2.237, "share_of_its_oxygens_on_Si": 0.55, "share_of_its_oxygens_on_Hf": 0.45}}, "Si_O_Si_bridges": 41, "oxygens_on_one_Si": 14, "O_O_bonds": 0}, "structure_from_the_learned_potentials": {"cell_angstrom": [10.5, 10.5, 29.0], "elements": "Si O Si O O O O O O Si O O O O Si Si O Si O Si O O O O Si O Si Si O O Si O O Si Si Si O O O Si O Si O O O Si Si Si Si O O O O O O O O O O O Si Si O O Si O O Si O O O O Hf O O O O O O O O O O O Hf Hf Hf O Hf O O O O O Hf Hf O O Hf O Hf O O O Hf O O O O Hf Hf O O Hf O O O O Hf Hf O O Hf Hf O O Hf O O Hf O O O Hf Hf O O O Hf O Hf O Hf O O O O O Ho Ho O Ho O O O O Ho Ho Ho O O Ho O Ho", "tags": "11101010110010101110000110000110000010011010110111100110111000100001110011112122211211121222111221212222121122212221211121121112211112211221222211111111111111111111", "positions_angstrom": [[4.532, 9.758, 11.486], [0.078, 0.763, 10.367], [2.268, 9.476, 13.443], [9.895, 1.526, 6.181], [10.054, 4.107, 13.962], [2.95, 8.216, 5.459], [3.528, 8.965, 12.474], [3.954, 6.67, 8.884], [8.824, 10.034, 12.198], [10.206, 0.449, 11.931], [7.539, 0.433, 5.413], [5.524, 9.154, 5.384], [7.507, 10.248, 16.08], [8.316, 4.594, 7.825], [7.459, 9.506, 11.459], [4.426, 3.384, 8.707], [9.297, 1.642, 15.084], [7.239, 4.488, 9.086], [2.034, 2.428, 10.518], [0.412, 2.685, 6.724], [1.203, 8.597, 7.37], [1.874, 0.763, 8.349], [1.94, 2.366, 6.308], [8.914, 6.057, 12.127], [9.372, 6.268, 16.323], [10.326, 4.081, 6.159], [7.068, 9.426, 5.854], [8.041, 10.284, 8.454], [0.317, 2.795, 8.353], [4.949, 8.88, 10.194], [9.253, 2.729, 13.847], [9.375, 7.399, 7.405], [2.1, 6.208, 6.953], [9.219, 7.242, 5.787], [4.06, 9.236, 6.114], [2.875, 1.327, 7.159], [7.589, 2.957, 13.772], [3.12, 4.274, 8.379], [8.546, 5.795, 5.462], [7.473, 6.317, 11.516], [3.831, 0.63, 11.06], [1.636, 7.568, 6.181], [7.24, 7.94, 11.613], [5.764, 4.244, 8.354], [7.398, 3.4, 10.271], [3.49, 2.212, 11.244], [8.265, 1.59, 6.29], [3.907, 8.268, 9.107], [1.291, 7.427, 10.373], [4.582, 2.986, 10.261], [7.559, 10.124, 9.976], [0.289, 7.352, 5.254], [3.415, 0.221, 6.115], [1.183, 7.149, 11.924], [2.469, 8.483, 9.858], [9.588, 9.929, 8.118], [6.382, 5.541, 12.541], [4.039, 2.79, 12.621], [5.28, 1.573, 15.401], [7.849, 1.303, 7.868], [10.303, 8.498, 8.168], [2.657, 5.803, 8.428], [1.522, 6.028, 9.546], [7.112, 9.356, 7.486], [8.732, 4.411, 6.281], [4.313, 8.902, 7.665], [8.168, 8.371, 5.253], [1.033, 1.71, 9.41], [2.984, 0.247, 14.13], [10.439, 8.096, 9.729], [4.19, 2.051, 7.804], [7.878, 3.098, 5.788], [4.394, 9.987, 18.484], [0.896, 3.295, 19.712], [0.781, 6.009, 19.868], [0.989, 0.12, 16.417], [0.786, 4.31, 23.746], [9.569, 3.947, 18.177], [4.288, 4.311, 23.746], [0.787, 9.56, 23.747], [9.539, 1.901, 21.737], [7.856, 8.624, 19.85], [2.599, 8.737, 18.067], [7.788, 9.558, 23.746], [7.734, 10.115, 18.363], [4.381, 4.846, 18.07], [6.06, 7.451, 19.662], [4.289, 9.559, 23.746], [2.578, 7.358, 19.636], [6.038, 9.876, 21.927], [6.036, 1.903, 21.737], [9.539, 9.876, 21.926], [4.288, 8.54, 19.936], [6.043, 10.097, 12.216], [0.976, 4.76, 18.195], [2.537, 8.409, 23.317], [4.284, 7.119, 23.684], [2.687, 6.157, 17.956], [9.539, 3.159, 23.319], [9.108, 6.616, 17.926], [4.288, 5.744, 22.216], [7.79, 4.31, 23.747], [7.79, 7.117, 23.687], [4.289, 1.869, 23.694], [9.55, 7.587, 19.656], [2.538, 4.628, 21.928], [6.015, 0.896, 18.117], [4.455, 5.392, 16.078], [9.539, 4.623, 21.924], [6.038, 3.159, 23.32], [9.539, 8.408, 23.318], [7.765, 0.788, 20.106], [0.788, 7.117, 23.691], [4.29, 0.497, 22.221], [2.532, 7.155, 21.733], [4.257, 5.996, 20.015], [0.789, 1.868, 23.692], [4.344, 0.813, 20.126], [7.755, 4.886, 18.406], [1.005, 10.04, 18.342], [2.54, 1.906, 21.738], [8.848, 1.352, 17.904], [9.5, 2.306, 19.557], [2.538, 3.161, 23.321], [0.816, 8.543, 19.835], [5.292, 7.789, 14.96], [2.635, 2.267, 19.609], [6.039, 4.626, 21.928], [6.039, 7.152, 21.735], [6.079, 2.219, 19.633], [7.83, 6.072, 20.093], [0.686, 0.806, 19.91], [7.755, 3.386, 19.88], [7.789, 0.494, 22.219], [0.788, 5.746, 22.217], [6.065, 8.85, 18.151], [6.051, 6.112, 18.166], [7.788, 1.867, 23.689], [0.79, 0.496, 22.22], [8.008, 5.321, 16.155], [7.79, 5.743, 22.217], [9.541, 7.152, 21.735], [6.038, 8.409, 23.317], [2.539, 9.88, 21.929], [2.756, 0.872, 18.168], [0.351, 5.585, 16.372], [2.6, 3.55, 17.773], [1.936, 8.271, 14.495], [5.61, 9.973, 14.839], [6.217, 3.36, 12.058], [0.861, 10.076, 12.733], [10.498, 6.165, 13.442], [9.399, 7.438, 15.195], [9.618, 9.243, 17.923], [4.367, 3.351, 19.616], [7.234, 5.914, 9.945], [3.362, 7.614, 16.071], [3.095, 1.286, 15.939], [7.244, 2.062, 16.163], [9.877, 1.88, 12.576], [4.119, 9.814, 16.413], [9.666, 9.975, 15.553], [6.253, 3.558, 17.784], [6.174, 5.898, 14.884]]}, "structure_after_r2SCAN": {"cell_angstrom": [10.5, 10.5, 29.0], "elements": "Si O Si O O O O O O Si O O O O Si Si O Si O Si O O O O Si O Si Si O O Si O O Si Si Si O O O Si O Si O O O Si Si Si Si O O O O O O O O O O O Si Si O O Si O O Si O O O O Hf O O O O O O O O O O O Hf Hf Hf O Hf O O O O O Hf Hf O O Hf O Hf O O O Hf O O O O Hf Hf O O Hf O O O O Hf Hf O O Hf Hf O O Hf O O Hf O O O Hf Hf O O O Hf O Hf O Hf O O O O O Ho Ho O Ho O O O O Ho Ho Ho O O Ho O Ho", "tags": "11101010110010101110000110000110000010011010110111100110111000100001110011112122211211121222111221212222121122212221211121121112211112211221222211111111111111111111", "positions_angstrom": [[4.549, 9.856, 11.392], [0.028, 0.672, 10.168], [2.183, 9.822, 13.138], [9.895, 1.526, 6.181], [10.698, 4.255, 13.401], [2.95, 8.216, 5.459], [3.472, 9.13, 12.352], [3.954, 6.67, 8.884], [8.69, 10.287, 12.182], [10.07, 0.612, 11.707], [7.539, 0.433, 5.413], [5.524, 9.154, 5.384], [8.007, 10.832, 15.592], [8.316, 4.594, 7.825], [7.437, 9.573, 11.413], [4.426, 3.384, 8.707], [9.634, 2.03, 14.546], [7.23, 4.522, 9.077], [1.976, 2.368, 10.545], [0.412, 2.685, 6.724], [1.203, 8.597, 7.37], [1.874, 0.763, 8.349], [1.94, 2.366, 6.308], [8.962, 6.122, 12.002], [9.635, 6.989, 15.762], [10.326, 4.081, 6.159], [7.068, 9.426, 5.854], [8.041, 10.284, 8.454], [0.317, 2.795, 8.353], [4.975, 8.888, 10.174], [9.611, 3.109, 13.336], [9.375, 7.399, 7.405], [2.1, 6.208, 6.953], [9.219, 7.242, 5.787], [4.06, 9.236, 6.114], [2.875, 1.327, 7.159], [8.024, 3.583, 13.468], [3.12, 4.274, 8.379], [8.546, 5.795, 5.462], [7.531, 6.378, 11.368], [3.997, 0.775, 10.932], [1.636, 7.568, 6.181], [7.323, 8.008, 11.56], [5.764, 4.244, 8.354], [7.331, 3.518, 10.342], [3.442, 2.282, 11.27], [8.265, 1.59, 6.29], [3.938, 8.267, 9.086], [1.349, 7.513, 10.307], [4.503, 3.129, 10.308], [7.528, 10.174, 9.946], [0.289, 7.352, 5.254], [3.415, 0.221, 6.115], [1.373, 7.363, 11.874], [2.492, 8.563, 9.765], [9.588, 9.929, 8.118], [6.382, 5.668, 12.357], [3.887, 2.95, 12.667], [5.857, 2.078, 14.349], [7.849, 1.303, 7.868], [10.303, 8.498, 8.168], [2.657, 5.803, 8.428], [1.537, 6.073, 9.554], [7.112, 9.356, 7.486], [8.732, 4.411, 6.281], [4.313, 8.902, 7.665], [8.168, 8.371, 5.253], [1.021, 1.705, 9.374], [2.739, 0.79, 13.378], [10.449, 8.117, 9.73], [4.19, 2.051, 7.804], [7.878, 3.098, 5.788], [4.737, 10.782, 17.738], [1.227, 4.111, 19.074], [1.099, 6.827, 19.2], [1.327, 0.844, 15.749], [1.131, 5.111, 23.042], [9.893, 4.705, 17.547], [4.633, 5.112, 23.042], [1.132, 10.36, 23.043], [9.884, 2.702, 21.033], [8.197, 9.367, 19.171], [2.988, 9.528, 17.363], [8.132, 10.359, 23.042], [8.123, 10.837, 17.713], [4.677, 5.578, 17.478], [6.414, 8.21, 18.94], [4.634, 10.36, 23.043], [2.939, 8.183, 18.957], [6.383, 10.677, 21.223], [6.381, 2.704, 21.033], [9.884, 10.677, 21.222], [4.655, 9.335, 19.214], [6.041, 10.157, 12.137], [1.278, 5.545, 17.566], [2.882, 9.21, 22.614], [4.629, 7.92, 22.98], [2.985, 6.956, 17.301], [9.884, 3.96, 22.615], [9.466, 7.35, 17.334], [4.633, 6.545, 21.512], [8.135, 5.111, 23.043], [8.135, 7.918, 22.983], [4.634, 2.67, 22.99], [9.961, 8.414, 18.988], [2.882, 5.429, 21.224], [6.375, 1.641, 17.352], [4.644, 5.976, 15.483], [9.884, 5.424, 21.22], [6.383, 3.96, 22.616], [9.884, 9.209, 22.614], [8.067, 1.547, 19.426], [1.133, 7.918, 22.987], [4.634, 1.298, 21.517], [2.877, 7.956, 21.029], [4.609, 6.784, 19.321], [1.134, 2.669, 22.989], [4.689, 1.572, 19.396], [8.062, 5.603, 17.777], [1.422, 10.854, 17.624], [2.885, 2.707, 21.035], [9.201, 2.111, 17.283], [9.851, 3.092, 18.892], [2.883, 3.962, 22.618], [1.226, 9.368, 19.18], [5.628, 8.316, 14.487], [2.955, 3.031, 18.88], [6.384, 5.428, 21.225], [6.384, 7.953, 21.031], [6.416, 2.954, 18.915], [8.111, 6.835, 19.412], [1.09, 1.627, 19.2], [8.072, 4.133, 19.228], [8.134, 1.295, 21.516], [1.132, 6.547, 21.513], [6.408, 9.601, 17.41], [6.374, 6.863, 17.424], [8.133, 2.668, 22.985], [1.134, 1.297, 21.516], [8.357, 5.961, 15.59], [8.135, 6.544, 21.514], [9.886, 7.953, 21.031], [6.383, 9.21, 22.613], [2.884, 10.681, 21.226], [3.156, 1.698, 17.366], [0.595, 6.26, 15.653], [2.904, 4.379, 17.205], [1.926, 8.855, 14.396], [6.242, 10.371, 14.499], [6.208, 3.459, 12.172], [0.63, 10.221, 12.606], [10.635, 6.348, 13.211], [9.552, 8.111, 14.623], [10.026, 9.961, 17.324], [4.714, 4.101, 18.972], [7.276, 6.015, 9.804], [3.675, 8.253, 15.499], [3.532, 1.94, 14.871], [7.695, 2.649, 15.529], [9.836, 2.157, 12.024], [4.449, 10.55, 15.619], [10.109, 10.399, 14.942], [6.576, 4.277, 17.11], [6.441, 6.417, 14.488]]}, "notes_on_the_results": {"known_limit": "Where our DFT code holds a lanthanide's 4f shell in the core, it uses pslibrary's PAW files with an added f projector. That projector was set by agreement with VASP, so a repeat in VASP isn't wholly independent. "}, "run_times": ["melt and quench of 2 cells with the learned potential PET-MAD, 64 runs (164 atoms): 2,412 to 5,199 s each on 4 vCPUs (AMD EPYC, Intel Xeon).", "r²SCAN relaxation in our DFT code, 128 runs (164 atoms): 117 to 1,041 s each on 16 vCPUs (AMD EPYC, Intel Xeon).", "HSE06 single point in our DFT code, 4 runs (164 atoms): 493 to 879 s each on 16 vCPUs (AMD EPYC, Intel Xeon)."]}